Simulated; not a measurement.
{"material": "amorphous Fe₆₁Co₁₉B₁₅W₅", "nominal_atomic_percent": {"B": 15.0, "Co": 19.0, "Fe": 61.0, "W": 5.0}, "how_its_cells_were_made": "The learned potential PET-OMat-S 1.0 cooled 4 melts of about 100 atoms (starting temperature 2700 to 2800 K) at 73 to 77 K/ps, with its pressure corrected to DFT's, to 45% of their starting temperature, and then to 300 K in a few ps. VASP, in r²SCAN at one k-point, with collinear spin from a ferromagnetic start, then relaxed each glass's atoms and volume at 0 K. So fast a quench leaves more disorder than a real glass has, and the composition may really crystallise or unmix.", "cell": "Number 2 of 4. One cell's values scatter about the glass's.", "atoms_in_the_cell": {"B": 15, "Co": 19, "Fe": 61, "W": 5}, "structure": {"method": "A learned potential's quench, relaxed in r²SCAN by VASP.", "cubic_cell_side_angstrom": 10.311, "positions_angstrom": {"B": [[2.78, 1.46, 2.64], [9.48, 5.37, 9.74], [5.83, 0.49, 6.01], [3.83, 3.51, 7.51], [4.28, 9.92, 6.04], [6.61, 7.59, 1.0], [8.2, 4.34, 2.55], [5.77, 8.48, 8.56], [8.27, 10.2, 9.6], [9.89, 1.72, 7.47], [0.49, 3.4, 4.18], [6.54, 5.06, 8.39], [2.05, 7.03, 7.06], [5.13, 3.91, 1.68], [10.27, 8.11, 1.52]], "Co": [[10.0, 4.98, 3.3], [2.29, 8.72, 5.97], [6.2, 8.88, 6.51], [1.42, 2.87, 10.13], [8.35, 8.63, 0.98], [3.39, 2.94, 0.94], [5.82, 6.77, 5.41], [6.49, 6.87, 7.61], [2.93, 4.32, 9.15], [9.35, 2.5, 2.81], [9.85, 5.28, 5.87], [4.78, 7.75, 1.77], [0.76, 5.96, 8.24], [0.33, 3.04, 6.08], [2.06, 2.55, 7.55], [10.12, 9.28, 5.07], [0.79, 1.27, 3.87], [10.27, 7.79, 7.02], [2.53, 0.45, 0.4]], "Fe": [[3.89, 3.36, 3.17], [9.19, 1.79, 9.49], [9.19, 10.09, 2.92], [7.38, 9.9, 4.72], [2.3, 5.04, 4.05], [1.14, 5.28, 0.27], [4.85, 5.84, 3.5], [6.6, 1.64, 9.57], [3.49, 6.54, 5.5], [4.62, 5.43, 7.56], [5.87, 3.09, 7.76], [2.82, 6.61, 9.06], [8.25, 7.54, 5.82], [6.25, 3.76, 3.54], [7.32, 1.6, 3.35], [8.55, 3.55, 4.7], [6.45, 5.56, 1.63], [1.3, 9.56, 2.55], [5.29, 0.15, 8.04], [8.68, 5.87, 7.8], [1.09, 0.98, 8.93], [9.44, 7.69, 3.44], [1.04, 6.51, 2.37], [1.51, 3.46, 2.37], [7.85, 5.73, 4.04], [4.51, 4.05, 5.45], [10.01, 7.45, 9.72], [6.64, 2.33, 5.57], [7.96, 8.51, 8.42], [2.9, 7.63, 3.37], [8.04, 0.87, 1.11], [6.31, 9.89, 2.36], [2.94, 0.05, 7.68], [10.3, 9.76, 0.16], [0.96, 6.98, 4.94], [7.54, 6.52, 9.78], [3.92, 1.91, 9.13], [4.01, 9.17, 9.71], [2.2, 4.82, 6.69], [3.8, 9.82, 2.12], [1.12, 0.66, 6.28], [7.18, 3.16, 1.23], [5.08, 6.78, 9.8], [7.88, 4.0, 9.49], [2.45, 2.58, 4.86], [0.05, 3.77, 8.5], [0.56, 1.38, 1.41], [6.32, 9.44, 10.29], [4.1, 7.99, 7.41], [9.14, 1.23, 5.31], [4.1, 1.74, 6.47], [4.81, 8.72, 4.33], [8.38, 3.22, 7.19], [2.7, 10.26, 4.39], [6.91, 4.87, 6.17], [5.25, 4.14, 9.9], [1.62, 8.68, 8.58], [5.24, 1.61, 1.42], [8.89, 6.18, 1.43], [9.8, 9.87, 7.87], [9.66, 3.75, 0.88]], "W": [[2.21, 7.99, 0.76], [3.43, 5.56, 1.41], [6.98, 7.72, 3.2], [7.65, 0.74, 7.4], [4.86, 1.16, 4.06]]}}, "density": {"method": "The volume that VASP's r²SCAN gave after the learned potential's quench.", "known_error": "Against 31 measured amorphous metals it was 3% high on average, and its root-mean-square error in a change was 9%.", "g_per_cm3": 8.5}}